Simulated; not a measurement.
{"formula": "HgMnSe2", "space_group": "P3m1", "property": "band gap", "method": {"name": "HSE06, without phonons or spin–orbit coupling", "program": "dft", "known_error": "In our tests on 44 magnetic insulators of 3d metals, HSE06 missed the measured gap, mostly an edge of absorption, by 0.7 eV on average, and was usually too wide."}, "notes": ["Whether the gap is direct is judged in the zone of the magnetic cell, which is twice as large as the crystal's primitive cell and folds its bands.", "HSE06 can hold up moments and open a false gap in a compound that is really a metal, as many with one d electron or a mixed valence are.", "HSE06 with spin–orbit coupling isn't set up here for magnets.", "Spin–orbit coupling, which is left out, may change this gap.", "The remaining notes are on the crystal's structure and ground state.", "r²SCAN+rVV10 can choose the wrong magnetic order, or give one to a crystal that really has none."], "caution": "The crystal's structure or ground state is in some doubt; see the notes after the results.", "values": {"band_gap_eV": 0.08, "gap_type": "indirect", "least_direct_gap_eV": 0.38, "band_gap_with_spin_orbit_eV": null}, "structure": {"cell": {"a": 3.523, "c": 8.876}, "sites": [["Hg", "1a", 0, 0, 0], ["Mn", "1b", "1/3", "2/3", 0.4792], ["Se", "1a", 0, 0, 0.6381], ["Se", "1c", "2/3", "1/3", 0.3203]], "relaxed_in": "r²SCAN+rVV10", "starting_structure": "a calculated one from the Alexandria database"}, "ground_state": {"method": "r²SCAN+rVV10", "program": "dft", "energy_above_hull_meV_per_atom": 110, "band_gap_eV": 0.15, "band_gap_with_spin_orbit_eV": 0.0, "magnetic_order": "antiferromagnetic"}, "notes_on_the_results": {"notes": ["The remaining notes are on the crystal's structure and ground state.", "The crystal's strongest bonds, judged by their lengths, formed layers before its relaxation, and now form a three-dimensional network.", "Another structure of this formula, one built by analogy with a form of ZnMnSe₂, in space group R3m, lies 71 meV per atom below the crystal.", "Calculated moments can open a gap as narrow as this crystal's in one that is really a metal, as r²SCAN's do in TaSe₂, though a real gap may also be wider."]}, "run_times": {"this_property": ["HSE06 single point with band energies, 4 runs (8 atoms, 36 k-points, spin-polarised): from 36 s (bands at 7 k-points) to 1.8 min (bands at 3 k-points) on 16 vCPUs, summing to 4.2 min.", "PBEsol+U single point, 6 runs (8 atoms, 16 k-points, spin-polarised): 7 to 13 s each on 4 vCPUs (Intel Xeon), summing to 56 s.", "PBEsol+U search for the lowest filling of the orbitals (8 atoms, 16 k-points, spin-polarised, light settings): 17 s on 4 vCPUs (Intel Xeon).", "Together these used 73 vCPU-minutes."]}}